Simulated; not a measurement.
{"formula": "LaRuIrB2", "space_group": "I-4m2", "property": "Bader charges", "method": {"name": "r²SCAN, with Bader's analysis of the density", "program": "our DFT code", "known_error": "In our tests on over 100 crystals, our DFT code's and VASP's mean charges of an element differed by 0.01 e in the median, and by about 0.3 e at most, in perchlorates, where our DFT code's match a calculation with all the electrons."}, "notes": ["A Bader charge is not an oxidation state: in a salt it's usually smaller, and in an alloy it also counts how the atoms share the space.", "Our own script averages the atoms' charges, and gives any maximum of the density on a bond between two like atoms of a non-metal or metalloid to those atoms.", "Electrons between the atoms, as in an electride, count as an atom's unless the density has a maximum there.", "The values leave out spin–orbit coupling."], "values": {"mean_charges_e": {"La": 1.64, "Ru": -0.32, "Ir": -0.84, "B": -0.24}, "mean_basin_volumes_Å3": {"La": 21.3, "Ru": 16.6, "Ir": 19.1, "B": 11.0}}, "structure": {"cell": {"a": 3.949, "c": 10.14}, "sites": [["La", "2a", 0, 0, 0], ["Ru", "2c", 0, 0.5, 0.25], ["Ir", "2d", 0, 0.5, 0.75], ["B", "4e", 0, 0, 0.3264]], "relaxed_in": "r²SCAN", "starting_structure": "a calculated one from the Alexandria database"}, "ground_state": {"method": "r²SCAN", "program": "our DFT code", "energy_above_hull_meV_per_atom": 36, "magnetic_order": "none"}, "run_times": {"this_property": ["Our DFT code, r²SCAN single point with Bader charges (5 atoms, 1,125 k-points): 40 s on 4 vCPUs (Intel Xeon)."]}}